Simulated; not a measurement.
{"formula": "BeO", "space_group": "P6_3mc", "property": "sound speeds, the Debye temperature, and rough estimates of the thermal conductivity", "method": {"name": "Christoffel's equation for sound, starting from the crystal as relaxed in SCAN", "program": "VASP 6.6.1", "run_in": "SCAN", "by_quantity": ["Debye temperature, longitudinal speed of sound, transverse speed of sound: SCAN, from the elastic constants"], "in_general": "The elastic constants, from strained cells in the ground state's own method, give the speeds and the Debye temperature. Cahill's model gives the conductivity of a glass, and Slack's formula a rough one for the crystal, with no scattering calculated and the anharmonicity guessed from Poisson's ratio. In our test on 51 measured crystals, with r²SCAN's elastic constants, Slack's was typically off by a factor of 2.6, either way. The ground state's own program gives the stresses. Our own scripts fit the elastic constants to them, and apply the published formulas."}, "structure": {"cell": {"a": 2.687, "c": 4.366}, "sites": [["Be", "2b", "1/3", "2/3", 0], ["O", "2b", "1/3", "2/3", 0.3774]], "relaxed_in": "SCAN", "starting_structure": "a measured one from the Crystallography Open Database"}, "values": {"longitudinal_sound_speed_of_a_polycrystal_in_km/s": 12.18, "shear_sound_speed_of_a_polycrystal_in_km/s": 7.42, "Debye_mean_of_the_sound_speeds_in_km/s": 8.18, "highest_sound_speed_in_any_direction_in_km/s": 12.89, "lowest_sound_speed_in_any_direction_in_km/s": 7.0, "acoustic_impedance_of_a_polycrystal_in_MRayl": 37.1, "Debye_temperature_from_the_elastic_constants_in_K": 1284, "least_lattice_thermal_conductivity_at_300_K_by_Cahill's_model_in_W/(m_K)": 1.95, "lattice_thermal_conductivity_at_300_K_by_Slack's_formula_in_W/(m_K)": 127.9}, "notes_on_the_results": {"notes": ["Sound, from the elastic constants by VASP's SCAN: in a polycrystal 12.18 km/s lengthwise and 7.42 in shear, from a bulk modulus of 228 GPa, a shear modulus of 167 GPa and a density of 3.04 g/cm³. Its acoustic impedance is 37.1 MRayl.", "The three waves' speeds in km/s are 12.37, 7.46 and 7.00 along a; 12.89, 7.00 and 7.00 along c. Over all directions they range from 7.00 to 12.89.", "Debye temperature: 1284 K, from a mean speed of 8.18 km/s, which is over the single crystal's directions and weights the slowest waves most.", "Cahill's model gives 1.95 W/(m K) at 300 K for the conductivity that its lattice would have as a glass, which is roughly the least that it could have.", "Slack's formula gives 130 W/(m K) at 300 K, for 4 atoms in the primitive cell and a Grüneisen parameter of 1.31, which is only guessed from Poisson's ratio, 0.21. No scattering of phonons was calculated."]}, "run_times": {"this_calculation": ["The learned potential PET-OMat, finite-difference Hessian to precondition DFT's relaxation, 4 runs (4 atoms): 13 to 14 s each on 4 vCPUs (AMD EPYC), summing to 53 s.", "VASP, SCAN relaxation in a fixed cell for the elastic constants, 4 runs (4 atoms, 847 k-points): from 30 s (2 steps) to 79 s (3 steps) on 4 vCPUs (AMD EPYC), summing to 4.1 min.", "Together these used 20 vCPU-minutes."]}}